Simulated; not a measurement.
{"formula": "MgPt2Zn2Ga2", "space_group": "R-3m", "property": "optical response and colour of a metal", "method": {"name": "r²SCAN", "program": "dft", "known_error": "In our tests on 21 metals, its reflectance near 633 nm missed the measured one by 4 percentage points in the median, but by 19 to 28 in copper, TiN and AuAl₂, and in an earlier test by 38 in VN."}, "notes": ["The spectrum is that of independent particles, without local fields or spin–orbit coupling. The free electrons' damping isn't calculated, but taken as 0.1 eV. The transitions between bands are smeared by 0.1 eV, and their lifetimes, which would smooth peaks and dips, are left out.", "A reflectance is a flat surface's at normal incidence, and the colour is that of its mirror reflection in daylight. They and ε are means over polarisations. The film is free-standing and has that mean ε, and the sunlight is AM1.5G. The sphere is far smaller than the wavelength, and a value for a range is a mean over photon energy. The dip is the lowest clear local minimum from 390 to 750 nm, and its place is only rough.", "The lowest plasmon is taken as the first energy at which ε₁ rises through zero with an ε₂ under 2, or under 5 if that zero is sharp. The strongest peak of energy loss can lie far higher. Over 8 eV ε₁ often grazes zero, so the plasmon can be many eV wide, and another zero could have counted. Its energy hasn't been tested against measurement."], "values": {"unscreened_plasma_energy_of_free_electrons_eV": 6.88, "least_unscreened_plasma_energy_over_polarisations_eV": 3.58, "polarisation_of_plasmon_and_onset": "across c", "lowest_plasmon_eV": 15.04, "interband_onset_eV": null, "reflectance_percent": {"450 nm": 44, "550 nm": 61, "633 nm": 78, "650 nm": 79}, "permittivity_at_633_nm": {"ε1": -12, "ε2": 8.7}, "dip_in_reflectance": {"wavelength_nm": 460, "reflectance_percent": 43}, "interband_ε2": {"0.5 eV": 40, "0.75 eV": 55, "1 eV": 38, "1.25 eV": 26, "1.5 eV": 18, "2 eV": 7.8, "3 eV": 11, "5 eV": 5.9}, "plasmonic_quality_−ε1/ε2_at_633_nm": 1.4, "colour_CIELAB": {"L*": 83, "a*": 10, "b*": 18, "C*": 20}, "sunlight_absorbed_by_an_opaque_piece_percent": 28, "daylight_through_a_10_nm_film_percent": 44, "width_of_hyperbolic_range_eV": 0.0, "absorption_of_a_small_sphere_in_water_um2_per_um3": {"400 to 700 nm": 24, "700 to 1350 nm": 2.1}, "mean_interband_ε2_from_800_to_2500_nm": 36}, "structure": {"cell": {"a": 4.328, "c": 20.558}, "sites": [["Mg", "3a", 0, 0, 0], ["Pt", "6c", 0, 0, 0.2588], ["Zn", "6c", 0, 0, 0.1347], ["Ga", "6c", 0, 0, 0.3993]], "relaxed_in": "r²SCAN", "starting_structure": "a calculated one from the Alexandria database"}, "ground_state": {"method": "r²SCAN", "program": "dft", "energy_above_hull_meV_per_atom": 23, "magnetic_order": "none"}, "notes_on_the_results": {"notes": ["The free electrons' plasma energy is 6.88 eV (8.0 across c and 3.6 along c). The plasmon is given for light polarised across c, where the crystal conducts best. That polarisation's ε₁ first rises through zero at 5.81 eV, but with an ε₂ of 4.5 that is too damped to count as a plasmon. With such a loss a zero counts only if its width is under a fifth of its energy, and this one's width is 4.21 eV. The lowest zero that is sharp, or has little loss, is the plasmon at 15.04 eV.", "Up to 8 eV, the mean ε₂ of the transitions between bands has local peaks of 58 at 0.7 eV, 12 at 3.4 eV and 6.4 at 7.1 eV. For light polarised across c, the ε₂ of the transitions between bands is already over 1 at 0.3 eV, the lowest energy that is looked at, so no onset is given. A clear window, in which it stays under 1 just above the plasmon, is looked for only where the plasmon lies under 5 eV.", "At 633 nm, by axis, ε is −14 + 4.6i across c and −9.0 + 17i along c. Depending on the polarisation, it reflects 85% across c and 64% along c, a contrast of 22 points by the unrounded values.", "Between 0.5 and 5 eV, a small sphere of it in water absorbs with its most prominent peak at 2.32 eV, where its cross-section for each volume is 37 μm² per μm³ and ε is −4.4 + 5.7i for the polarisation that absorbs most. By 5 eV that cross-section has risen further, to 85. The sphere's plasmon needs ε₁ near −3.5 and a small ε₂.", "From 5.98 eV to 6.95 eV, ε₁ is negative for one polarisation and positive for another, and that is the widest of several such stretches. But to count as hyperbolic it has to be larger in size than ε₂ in both, and no such range is 0.05 eV wide. Within that stretch it comes nearest at 6.51 eV, where ε is 1.0 + 6.0i across c and −0.89 + 5.2i along c."]}, "run_times": {"this_property": ["r²SCAN single point with independent-particle optics (7 atoms, 500 k-points, 93 bands, k·p interpolation between the k-points): 52 s on 4 vCPUs (AMD EPYC)."]}}